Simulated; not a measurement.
{"formula": "ZrFe4Au", "space_group": "F-43m", "property": "relaxed structure and formation energy", "method": {"name": "r²SCAN", "program": "our DFT code", "known_error": "On magnetic metals in our tests, it missed measured formation enthalpies by 0.08 eV per atom and volumes by 2% on average. Its competing phases and elements may have used any of our builds. Put on one zero, their energies agreed within 0.13 meV per atom in nine of ten, but about one magnetic run in fifty ended in another state."}, "notes": ["A learned potential took the relaxation's first steps, and DFT finished it. No distortion of lower symmetry was looked for, except any that an order of spins or orbitals brings, so the crystal may be unstable against one.", "The values with spin–orbit coupling rest on a further run, with no atom moved and the spins started along c. All the others leave it out. In our tests on six compounds, our DFT code and VASP differed by 0.01 eV per atom on average in the coupling's effect on the formation energy.", "The hull is built from a list of measured and predicted phases of these elements, in the same method. Most of those were relaxed by a learned potential and then loosely by DFT, which in a few left the potential's cell as it was.", "In our tests the cohesive energies of 22 transition metals missed by 0.4 eV per atom on average, and a compound carries its elements' errors in proportion.", "The states at the Fermi level are averaged over about 0.1 eV.", "The formation energy is relative to ω-Zr (lower in r²SCAN than its usual form), ferromagnetic bcc Fe and fcc Au.", "Our list of phases has no other structure of this formula, so none was compared.", "r²SCAN puts the magnetic metals Cr, Fe and Co too low in energy beside many of their compounds, so one that has been made can seem unstable, most of all where that element is among its competing phases. In our tests, the formation energies of CoSb, Co₂P, Zr₂Co, HfCo₂, FeGe, FeSi and Cr₃Si lay about 0.1 to 0.2 eV per atom above measured ones, but those of Pt's alloys with Cr or Fe (CrPt₃, FePt, FePt₃ and Fe₃Pt) lay about as far below.", "r²SCAN can give a metal moments that are too large, or that the real one lacks, and can choose the wrong order."], "structure": {"cell": {"a": 6.977}, "sites": [["Zr", "4a", 0, 0, 0], ["Fe", "16e", 0.6259, 0.6259, 0.6259], ["Au", "4c", 0.25, 0.25, 0.25]], "relaxed_in": "r²SCAN", "before_relaxation": {"source": "a calculated one from the Alexandria database", "space_group": "F-43m", "cell": {"a": 6.964}, "sites": [["Zr", "4a", 0, 0, 0], ["Fe", "16e", 0.6257, 0.6257, 0.6257], ["Au", "4c", 0.25, 0.25, 0.25]]}}, "values": {"formation_energy_eV_per_atom": -0.15, "energy_above_hull_meV_per_atom": 69, "cohesive_energy_eV_per_atom": 4.78, "band_gap_eV": 0.0, "states_at_fermi_level_per_eV_per_atom": 0.35, "unenhanced_sommerfeld_coefficient_mJ_per_K2_per_mol_of_atoms": 0.82, "density_g_per_cm3": 10.0, "volume_Å3_per_atom": 14.15, "magnetic_order": "ferrimagnetic", "kind_of_order_is_decided_in_this_method": true, "net_moment_μB_per_formula_unit": 9.16, "formation_energy_with_spin_orbit_eV_per_atom": -0.162, "band_gap_with_spin_orbit_eV": 0.0, "states_at_fermi_level_with_spin_orbit_per_eV_per_atom": 0.35, "dimensions_of_bonding": 3, "is_polar": false, "nearest_neighbours_Å": {"Fe–Fe": 2.45, "Fe–Au": 2.89, "Zr–Fe": 2.89}, "neighbours": {"Zr": "12 Fe at 2.89 Å and 4 Au at 3.02 Å", "Fe": "6 Fe (3 at 2.45 and 3 at 2.48 Å), 3 Zr at 2.89 Å and 3 Au at 2.89 Å [icosahedron]", "Au": "12 Fe at 2.89 Å and 4 Zr at 3.02 Å"}, "lowest_mixture_of_other_formulas": [{"formula": "Fe", "share_of_atoms": 0.417}, {"formula": "ZrFe5", "space_group": "F-43m", "share_of_atoms": 0.3, "formation_energy_eV_per_atom": -0.113, "structure_is_by_analogy": true}, {"formula": "Zr7Au10", "space_group": "Cmce", "share_of_atoms": 0.283, "formation_energy_eV_per_atom": -0.652, "structure_is_by_analogy": true}], "energy_above_that_mixture_meV_per_atom": 69}, "run_times": {"relaxation_and_ground_state": ["The learned potential PET-OMat, first guess at the structure, which DFT may not use (6 atoms): 8 s on 4 vCPUs (AMD EPYC).", "Our DFT code, r²SCAN single point, 2 runs (6 atoms, spin-polarised): 11 s (5×5×5 k-mesh) and 20 s (8×8×8 k-mesh, light settings) on 4 vCPUs (AMD EPYC).", "Our DFT code, r²SCAN relaxation (6 atoms, 8×8×8 k-mesh, spin-polarised, 5 steps): 19 s on 4 vCPUs (AMD EPYC).", "Our DFT code, r²SCAN relaxation, 2 runs (12 atoms, spin-polarised): 18 s (256 k-points, 6 steps) and 35 s (216 k-points, 7 steps) on 16 vCPUs (AMD EPYC).", "Our DFT code, r²SCAN single point, 8 runs: from 7 s (6 atoms, 8×8×8 k-mesh, light settings) to 32 s (12 atoms, 256 k-points, spin-polarised, light settings) on 4 vCPUs (AMD EPYC), summing to 2.9 min.", "Our DFT code, r²SCAN single point, 2 runs (12 atoms, spin-polarised): 14 s (500 k-points) and 15 s (256 k-points, light settings) on 16 vCPUs (AMD EPYC).", "Our DFT code, r²SCAN single point with band energies (6 atoms, 1,024 k-points, bands at 96 k-points, spin-polarised): 29 s on 4 vCPUs (AMD EPYC).", "Our DFT code, r²SCAN single point with density of states (6 atoms, 6×6×6 k-mesh, 12×12×12 k-mesh for the density of states, spin-polarised): 20 s on 4 vCPUs (AMD EPYC).", "Our DFT code, r²SCAN+SOC single point with density of states (6 atoms, 6×6×6 k-mesh, 12×12×12 k-mesh for the density of states): 22 s on 16 vCPUs (AMD EPYC).", "Together these used 47 vCPU-minutes."]}}